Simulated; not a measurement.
{"formula": "BaPt2Zn4", "space_group": "P4_2/mnm", "property": "plasma frequency and Fermi velocity", "method": {"name": "r²SCAN", "program": "The DFT code and BoltzTraP2 26.3.1", "known_error": "In our tests on 28 metals, its plasma frequencies missed the measured ones by 13% in the median and were mostly too high, most of all in the magnets Fe and FeSn, at 1.7 and 2.6 times the measured."}, "notes": ["BoltzTraP2 interpolated the bands from 1375 irreducible k-points. The sums over the Fermi surface are at 300 K, without spin–orbit coupling. The plasma frequency is Drude's, unscreened. All electrons are taken to have one mean free path λ, which isn't calculated. Correlations that make electrons heavier are left out."], "values": {"plasma_frequency_eV": 4.81, "rms_fermi_velocity_1e5_m_per_s": 7.84, "resistivity_times_mean_free_path_1e-16_ohm_m2": 17.5, "lowest_plasma_frequency_eV": 4.11, "highest_plasma_frequency_eV": 5.97, "resistivity_times_mean_free_path_along_best_axis_1e-16_ohm_m2": 11.9, "resistivity_times_mean_free_path_along_worst_axis_1e-16_ohm_m2": 23.0}, "structure": {"cell": {"a": 7.954, "c": 4.091}, "sites": [["Ba", "2a", 0, 0, 0], ["Pt", "4f", 0.2738, 0.2738, 0], ["Zn", "8i", 0.1487, 0.5854, 0]], "relaxed_in": "r²SCAN", "starting_structure": "a calculated one from the Alexandria database"}, "ground_state": {"method": "r²SCAN", "program": "dft", "energy_above_hull_meV_per_atom": 4, "magnetic_order": "none"}, "notes_on_the_results": {"notes": ["The plasma frequency is 4.11 eV in the ab plane and 5.97 along c, with a root mean square of 4.81. On their own k-mesh, these sums have 0.27 states per eV and atom at the Fermi level.", "The resistivity times λ is 23.0 × 10⁻¹⁶ Ω m² in the ab plane and 11.9 along c, with a harmonic mean of 17.5."]}, "run_times": {"this_property": ["r²SCAN single point with band energies, 10 runs (14 atoms, 180 k-points): from 10 s (bands at 42 k-points) to 35 s (bands at 687 k-points) on 16 vCPUs, summing to 4.1 min.", "BoltzTraP2, band interpolation and Boltzmann transport, 5 runs (14 atoms, 7 bands): from 6 s (42 irreducible k-points) to 35 s (1,375 irreducible k-points) on 4 vCPUs (AMD EPYC), summing to 79 s.", "Together these used 71 vCPU-minutes."]}}